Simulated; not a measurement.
{"formula": "ZnCr2(PO4)2", "space_group": "C2/c", "property": "electric field gradients and quadrupole couplings", "method": {"name": "r²SCAN+U (U = 1 eV on Cr)", "program": "dft", "known_error": "In our tests on 74 crystals, none a known magnet or with a U, 83 quadrupole couplings lay typically 10% from the measured ones, but small ones can be far off, and in four salts with nearly degenerate d orbitals Fe's Mössbauer splittings were mostly 1.6 to 3 times too large."}, "notes": ["The gradients are for atoms at rest. Vzz is the tensor's principal value of largest size. A coupling is the size of eQVzz/h, for the isotope's tabulated quadrupole moment Q (Stone, IAEA, INDC(NDS)-0833, 2021). A site's number counts its element's sites in the structure's order.", "The gradients are those of the magnetic state, whose order, uneven filling of the orbitals or slight distortion can give a site a gradient or an asymmetry that the structure's symmetry forbids. Where it makes a site's atoms differ, the largest is given. An NQR line leaves out the hyperfine field of that order, which would split it.", "The remaining notes are on the crystal's structure and ground state.", "In our tests on oxides, the gap in r²SCAN with a U missed measured ones by 0.5 eV on average, and was about as often too wide as too narrow.", "r²SCAN+U can choose the wrong magnetic order, or give one to a crystal that really has none."], "caution": "Some of these results are doubtful; see the notes after them.", "values": {"sites": {"Zn": {"Vzz_1e21_V_per_m2": -10.8, "asymmetry": 0.61, "Vzz_axis": "at 13° to its shortest bond (to O)", "isotope": "67Zn", "quadrupole_coupling_size_MHz": 31.9, "highest_NQR_line_MHz": 9.0}, "Cr1": {"Vzz_1e21_V_per_m2": -5.06, "asymmetry": 0.33, "isotope": "53Cr", "quadrupole_coupling_size_MHz": 18.4, "highest_NQR_line_MHz": 9.34}, "Cr2": {"Vzz_1e21_V_per_m2": 8.1, "asymmetry": 0.48, "isotope": "53Cr", "quadrupole_coupling_size_MHz": 29.4, "highest_NQR_line_MHz": 15.2}, "Cr3": {"Vzz_1e21_V_per_m2": 1.78, "asymmetry": 0.92, "isotope": "53Cr", "quadrupole_coupling_size_MHz": 6.45, "highest_NQR_line_MHz": 3.65}, "P1": {"Vzz_1e21_V_per_m2": -2.98, "asymmetry": 0.11}, "P2": {"Vzz_1e21_V_per_m2": -2.78, "asymmetry": 0.91}, "O1": {"Vzz_1e21_V_per_m2": 8.16, "asymmetry": 0.23, "isotope": "17O", "quadrupole_coupling_size_MHz": 5.05, "highest_NQR_line_MHz": 1.5}, "O2": {"Vzz_1e21_V_per_m2": 8.64, "asymmetry": 0.12, "isotope": "17O", "quadrupole_coupling_size_MHz": 5.35, "highest_NQR_line_MHz": 1.6}, "O3": {"Vzz_1e21_V_per_m2": 9.31, "asymmetry": 0.35, "isotope": "17O", "quadrupole_coupling_size_MHz": 5.76, "highest_NQR_line_MHz": 1.69}, "O4": {"Vzz_1e21_V_per_m2": 8.53, "asymmetry": 0.61, "isotope": "17O", "quadrupole_coupling_size_MHz": 5.28, "highest_NQR_line_MHz": 1.49}, "O5": {"Vzz_1e21_V_per_m2": 9.03, "asymmetry": 0.59, "isotope": "17O", "quadrupole_coupling_size_MHz": 5.59, "highest_NQR_line_MHz": 1.58}, "O6": {"Vzz_1e21_V_per_m2": 10.3, "asymmetry": 0.48, "isotope": "17O", "quadrupole_coupling_size_MHz": 6.4, "highest_NQR_line_MHz": 1.84}, "O7": {"Vzz_1e21_V_per_m2": 8.75, "asymmetry": 0.77, "isotope": "17O", "quadrupole_coupling_size_MHz": 5.42, "highest_NQR_line_MHz": 1.49}, "O8": {"Vzz_1e21_V_per_m2": 8.48, "asymmetry": 0.15, "isotope": "17O", "quadrupole_coupling_size_MHz": 5.25, "highest_NQR_line_MHz": 1.57}}}, "structure": {"cell": {"a": 18.363, "b": 5.079, "c": 15.96, "beta": 121.75}, "sites": [["Zn", "8f", 0.1159, 0.1771, 0.132], ["Cr", "4c", 0.25, 0.25, 0], ["Cr", "4e", 0, 0.2427, 0.25], ["Cr", "8f", 0.1073, 0.254, 0.4737], ["P", "8f", 0.0098, 0.2813, 0.6], ["P", "8f", 0.2083, 0.237, 0.3583], ["O", "8f", 0.0148, 0.4185, 0.1271], ["O", "8f", 0.0194, 0.0964, 0.6783], ["O", "8f", 0.0789, 0.2591, 0.9961], ["O", "8f", 0.0841, 0.2113, 0.5836], ["O", "8f", 0.1239, 0.2851, 0.3582], ["O", "8f", 0.1949, 0.3019, 0.2587], ["O", "8f", 0.2242, 0.0726, 0.5606], ["O", "8f", 0.2592, 0.4578, 0.1094]], "relaxed_in": "r²SCAN+U (U = 1 eV on Cr)", "starting_structure": "a calculated one from the Materials Project"}, "ground_state": {"method": "r²SCAN+U", "program": "dft", "energy_above_hull_meV_per_atom": 96, "magnetic_order": "ferrimagnetic"}, "notes_on_the_results": {"notes": ["Where the asymmetry is near 1, Vzz's sign and axis say little.", "The remaining notes are on the crystal's structure and ground state.", "The electrons with a U may settle in several states, and this is the lowest that a search found in this cell."]}, "run_times": {"this_property": ["r²SCAN+U single point with electric field gradients (52 atoms, 80 k-points, spin-polarised): 69 s on 16 vCPUs (AMD EPYC)."]}}